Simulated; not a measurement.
{"step": "Rh(EtCp)(CO)2* → Rh(EtCp)(CO)* + CO*", "covered_by": "CO*, 12 in the cell, or 7.6 a nm²", "abbreviations": {"EtCp": "ethylcyclopentadienyl, C7H9"}, "face": "Rh(111)", "about": "Part of a network of reactions for the thermal atomic layer deposition of Rh on itself. The slab was cut from the crystal at rev-vdW-DF2's lattice (a = 3.811 Å), and is 6.6 Å thick, with its lowest 50% of atoms held. In rev-vdW-DF2's tests of this slab with Cl, CO and an adatom, a finer k-mesh than the energies' moved an energy of adsorption by up to 0.01 eV (0.6%), a wider cell (where the site was the same) by 0.04 eV (2.1%), and more held layers by 0.06 eV (3.0%), where the percentages are of those energies' mean size. The clean slab has no moment in rev-vdW-DF2, but r²SCAN+rVV10 has a magnetic state that is 3 meV an atom lower, which isn't used.", "method": "Plane-wave PAW DFT in our DFT code. rev-vdW-DF2 made the structures and vibrations, from starts that learned potentials proposed, and r²SCAN+rVV10, optB88-vdW and RPBE are single points on those structures. optB88-vdW is close kin to rev-vdW-DF2, so their agreement shows little. RPBE has no dispersion, so it binds large fragments too weakly, to the slab and to each other. A star marks what is adsorbed. Energies are electronic, with no zero-point energy unless they say so. PET-MAD ran with D3 dispersion. The slab is Rh100, with its lowest 50 atoms held, in a cell of 1.57 nm² by 27.5 Å, with a dipole correction. Its k-mesh is 2×2 shifted for structures and 3×3 for energies, which are extrapolated from a Gaussian smearing of 0.2 eV. Each energy had a search for lower electronic states. rev-vdW-DF2's also tested for a magnet, and the other methods have spin only where it found one. In a bond or a structure the slab's atoms are marked (s) and the layer's (l), and z is from the slab's highest atom under the layer alone. Atoms count as bonded within 1.22 times the sum of their covalent radii plus 0.1 Å, and hollows of different stacking aren't told apart. Wavenumbers are with the slab held still, so by the reduced mass the stretch of a bond to one of its atoms is too low, by up to about half where that atom is much the lighter. The layer is held still too, so the stretch of a heavy atom's bond to one of its light atoms can be several times too low. The layer's copies are spectators, and whatever the equation names is added to them. Every structure has that same count, which stay whole on the slab but are arranged anew, and its energy is taken against the layer alone, as its own search arranged it, which needn't be the lowest way. What is added can squeeze the spectators into the rest of a small cell, which can cost more than on a wide face at this coverage. Only a metal atom that is added, bare or in a complex, may bond to spectators, and not if one of its ligands is their like. Any other bond to one counts as another species, and so as another step. Whether such a layer would form, or last at a process's temperature, isn't tested here. Each reactant and product is at its lowest found, in a cell of its own with the whole layer. But Rh(EtCp)(CO)2* was sought by landing the free molecule, so a lower form may lie behind a barrier. A path may pass through such a form, and the values still count from the given one.", "the_layer_alone_in_rev-vdW-DF2": {"copies_by_their_bonds": {"C to 3 Rh": 9, "C to 1 Rh": 3}}, "search": "The learned potential PET-MAD began 18 scans and 40 guesses with the bonds half made, tried tops in 64 further arrangements of the spectators, and refined the lowest. DFT tried 3 of its lowest paths, and a lower one may exist. Moves between sites, of the spectators too, are taken to be faster than the step.", "known_errors": ["Against 15 barriers of small molecules on Ru, Rh, Ir and NiAl, derived from measurements (three are those of functionals that match molecular beams, one of them RPBE), the mean absolute error was 0.41 eV (46% of the mean size) in rev-vdW-DF2, 0.50 (55%) in r²SCAN+rVV10, 0.35 (39%) in optB88-vdW and 0.16 (18%) in RPBE. On average rev-vdW-DF2 put the 7 from the gas 0.56 eV (77%) too low, the 5 splittings on the surface 0.29 eV (31%) too low and the 3 recombinations 0.28 eV (22%) too high. In rev-vdW-DF2, 29 differences between them of over 0.2 eV (0.87 on average) were 58% off, and 86% had the right sign. So rev-vdW-DF2 missed our pass mark (0.2 eV and 25%, with differences under 50% off and 85% right in sign). RPBE met it. Trends between faces are barely tested. No measured case had a halogen, a precursor or a large ligand, or was on Mo or a silicide.", "In all 26 whole reactions that were checked against tabulated enthalpies (of metal halides, carbonyls and RuO₄), all four methods put the way from the gaseous precursor to the film too far uphill, by a mean 1.6 to 1.9 eV a molecule (47% to 57% of the mean size). Their spread doesn't show this error, and how it's shared among the steps is unknown.", "That check is of clean faces. Among spectators only two values were checked, water's binding among O on Ru and CO's barrier to burning among O on Rh (with 0.44 of a layer, against the measured 0.5), and the mean absolute error was 0.18 eV (20% of the mean size) in rev-vdW-DF2, 0.33 (37%) in r²SCAN+rVV10, 0.18 (21%) in optB88-vdW and 0.27 (30%) in RPBE. These are too few for a pass.", "A lower arrangement may exist. A fragment that is no step's reactant has seldom had such a start.", "Of 161 random states and tops on covered faces, a search twice as long from another seed found one lower by over 0.1 eV for 29 (18%), by 1.12 eV at most, and only a higher one for 25. It found one for 1 of the 2 that had none.", "In 14 random cases with no spin in the narrower cells, VASP's r²SCAN+rVV10 gave the saddles' heights over their two ends within 0.008 eV of this program's on average (1.0% of their mean size), and 0.04 eV at worst."], "outcome": "The top is a saddle that was converged on DFT's forces, with a negative curvature along its mode. DFT relaxations from its two sides gave the structures before and after it. Those could stop at 0.05 eV/Å, so either may be a shelf and no true minimum.", "top_above_the_reactants_eV": {"covered": {"rev-vdW-DF2": 0.03, "r²SCAN+rVV10": 0.03, "optB88-vdW": 0.06, "RPBE": 0.07, "range": "0.04 eV, of values near zero (0.03 eV without RPBE)"}, "clean": {"rev-vdW-DF2": 0.04, "r²SCAN+rVV10": 0.02, "optB88-vdW": 0.04, "RPBE": 0.1}}, "top_above_the_free_molecule_eV": {"covered": {"rev-vdW-DF2": -2.91, "r²SCAN+rVV10": -3.52, "optB88-vdW": -3.0, "RPBE": -0.07, "range": "3.45 eV, 145% of their mean size (0.61 eV without RPBE)", "signs": "agree"}, "clean": {"rev-vdW-DF2": -3.33, "r²SCAN+rVV10": -3.87, "optB88-vdW": -3.37, "RPBE": -1.25}}, "rise_of_the_top_from_the_clean_face_eV": {"rev-vdW-DF2": 0.43, "r²SCAN+rVV10": 0.35, "optB88-vdW": 0.37, "RPBE": 1.18, "range": "0.83 eV, 142% of their mean size (0.08 eV without RPBE)", "signs": "agree"}, "rates": {"about": "By transition-state theory, at kT/h over the highest in free energy of the top and the two sides, with no tunnelling, diffusion or count of equivalent paths. Where two fragments meet, a constant is per site, and is to be multiplied by both coverages. The adsorbate's atoms vibrate harmonically on a rigid slab, with imaginary modes and those under 50 cm⁻¹ raised to that, which understates the entropy of what is loosely bound. They leave out the layer's own vibrations and the entropy of its arrangements. The products apart have no energy here, so no rise to them is counted.", "°C": [200, 300, 400], "forward": {"rev-vdW-DF2_zero_point_change_to_the_top_eV": 0.0, "rev-vdW-DF2_prefactor_over_the_top_at_300_°C_per_s": "4.8e+12", "log10_rate_constant_per_s": {"rev-vdW-DF2": [12.3, 12.4, 12.5], "r²SCAN+rVV10": [12.4, 12.4, 12.5], "optB88-vdW": [12.0, 12.1, 12.2], "RPBE": [11.9, 12.1, 12.2], "range": [0.5, 0.3, 0.3], "range_without_RPBE": [0.4, 0.3, 0.3]}}, "from_the_gas": {"about": "Of an ideal gas that is trapped at every collision, and then either leaves or takes this step, on 15 sites a nm². It assumes a free way to where the path begins, which may be a ready hole in the layer, so the real chance may be orders of magnitude lower.", "collisions_per_site_and_s_at_10_Pa": [5100.0, 4600.0, 4300.0], "log10_chance_per_collision_if_the_way_in_is_free": {"rev-vdW-DF2": [0.0, 0.0, 0.0], "r²SCAN+rVV10": [0.0, 0.0, 0.0], "optB88-vdW": [0.0, 0.0, 0.0], "RPBE": [-6.6, -6.5, -6.4], "range": [6.6, 6.5, 6.4], "range_without_RPBE": [0.0, 0.0, 0.0]}}}, "in_rev-vdW-DF2": {"apart": {"Rh(EtCp)(CO)2*": "Rh to 3 Rh; C to 1 Rh (×2)"}, "along_the_path": {"before": {"eV_against_the_top_on_the_structures_mesh": -0.05, "parting_Rh1–C18_Å": 2.12, "bonded": "Rh to 3 Rh; C to 1 Rh (×2)"}, "top": {"eV_against_the_top_on_the_structures_mesh": 0.0, "parting_Rh1–C18_Å": 2.56, "bonded": "Rh to 3 Rh; C to 1 Rh (×2)"}, "after": {"eV_against_the_top_on_the_structures_mesh": -0.34, "parting_Rh1–C18_Å": 3.54, "bonded": "Rh to 3 Rh; C to 3 Rh; C to 1 Rh"}}, "at_the_top": {"bonds_to_the_slab_Å": {"Rh1–Rh(s)": [2.55, 2.72, 2.8], "C18–Rh(s)": [1.86], "C20–Rh(s)": [1.96]}, "own_bonds_Å": {"C2–C6": 1.54, "Rh1–C9": 2.3, "C6–C9": 1.49, "Rh1–C10": 2.21, "C9–C10": 1.44, "Rh1–C12": 2.2, "C10–C12": 1.44, "Rh1–C14": 2.23, "C12–C14": 1.43, "Rh1–C16": 2.26, "C9–C16": 1.43, "C14–C16": 1.43, "C18–O19": 1.16, "Rh1–C20": 2.07, "C20–O21": 1.17}, "bader_charge_e": 0.38, "bader_charges_e": {"Rh1": 0.41, "C2": 0.04, "C6": 0.07, "C9": -0.04, "C10": -0.07, "C12": -0.06, "C14": -0.07, "C16": -0.07, "C18": 0.91, "O19": -1.08, "C20": 0.85, "O21": -1.07}, "work_function_eV": {"the_layer_alone": 6.87, "with_it": 5.7}, "wavenumbers_cm-1": "97i 26 53 66 74 82 100 105 124 148 174 212 214 253 274 307 331 358 371 398 415 423 440 460 539 594 642 776 800 807 862 889 907 927 963 1007 1027 1037 1040 1047 1201 1216 1256 1299 1339 1347 1366 1380 1439 1447 1450 1469 1839 1933 2951 2971 3008 3029 3030 3147 3155 3155 3183", "to_the_nearest_spectators_Å": ["H11–O(l) 2.30", "H17–O(l) 2.38", "H15–O(l) 2.45"], "structure_Å": "Rh1 0.00 0.00 2.11; C2 0.80 -0.58 6.76; H3 1.61 -0.97 7.39; H4 -0.10 -1.18 6.94; H5 0.59 0.45 7.07; C6 1.22 -0.64 5.28; H7 1.44 -1.68 4.99; H8 2.14 -0.05 5.12; C9 0.13 -0.11 4.41; C10 -0.03 1.24 3.94; H11 0.69 2.05 4.08; C12 -1.29 1.36 3.27; H13 -1.72 2.27 2.85; C14 -1.91 0.07 3.27; H15 -2.88 -0.19 2.87; C16 -1.02 -0.83 3.95; H17 -1.20 -1.89 4.09; C18 0.62 -2.47 1.86; O19 0.80 -3.00 2.87; C20 2.05 0.26 1.98; O21 2.89 0.30 2.80; Rh(s) 0.37 -1.91 0.10; Rh(s) -1.02 0.45 -0.18; Rh(s) 1.72 0.42 0.05; O(l) 1.58 3.50 2.54; O(l) -2.34 -3.27 2.51; O(l) -4.88 1.18 2.51"}}, "doubts": ["The barrier to getting through the layer from the gas has no estimate here, and may be what limits this step.", "Some of these results are doubtful; see the notes after them."], "notes_on_the_results": {"doubts": ["On PET-MAD 13 of 112 starts of Rh(EtCp)(CO)2* on the clean face broke up, so it may split as it lands. Its state is only the lowest that stayed whole."]}, "run_times": ["a search for a fragment's layers with the learned potential PET-MAD (162 atoms): 3,281 s on 16 vCPUs (AMD EPYC).", "anneals by molecular dynamics, and relaxations with a learned potential, and not DFT (124 atoms): 139 s on one shared H100.", "relaxations with a learned potential, and not DFT (124 atoms): 2 s on one shared H100.", "rev-vdW-DF2 relaxation of a slab in our DFT code, 4 runs (124 atoms): 182 to 451 s each on 16 vCPUs (AMD EPYC, Intel Xeon).", "rev-vdW-DF2 single point on a slab in our DFT code, with a search for lower electronic states, 4 runs (124 to 145 atoms): 228 to 2,929 s each on 16 vCPUs (AMD EPYC, Intel Xeon).", "a search for a fragment's poses with the learned potential PET-MAD (121 atoms): 2,122 s on 16 vCPUs (AMD EPYC).", "a search for a step's saddles with the learned potential PET-MAD, 2 runs (121 to 145 atoms): 798 to 2,016 s each on 16 vCPUs (AMD EPYC, Intel Xeon).", "a search for a fragment's poses among spectators with the learned potential PET-MAD (145 atoms): 2,283 s on 16 vCPUs (Intel Xeon).", "rev-vdW-DF2 search for a saddle and its ends in our DFT code, with the learned potential PET-MAD choosing the steps (145 atoms): 4,201 s on 16 vCPUs (AMD EPYC).", "r²SCAN+rVV10 single point on a slab in our DFT code, with a search for lower electronic states, 2 runs (124 to 145 atoms): 809 to 824 s each on 16 vCPUs (Intel Xeon).", "optB88-vdW single point on a slab in our DFT code, with a search for lower electronic states, 2 runs (124 to 145 atoms): 193 to 198 s each on 16 vCPUs (AMD EPYC, Intel Xeon).", "RPBE single point on a slab in our DFT code, with a search for lower electronic states, 2 runs (124 to 145 atoms): 138 to 147 s each on 16 vCPUs (AMD EPYC, Intel Xeon).", "rev-vdW-DF2 force constants of an adsorbate by finite differences in our DFT code, 4 runs (145 atoms): 1,255 to 1,565 s each on 16 vCPUs (AMD EPYC)."]}